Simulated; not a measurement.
{"formula": "MgPd6Pt", "space_group": "P4/mmm", "property": "relaxed structure and formation energy", "method": {"name": "r²SCAN", "program": "dft", "known_error": "On alloys and other crystals with few anions or none in our tests, it missed measured formation enthalpies by 0.05 eV per atom and volumes by 1.5% on average. Its competing phases and elements may have used any of our builds. Put on one zero, their energies agreed within 0.13 meV per atom in nine of ten, but about one magnetic run in fifty ended in another state."}, "notes": ["A learned potential took the relaxation's first steps, and DFT finished it. No distortion of lower symmetry was looked for, except any that an order of spins or orbitals brings, so the crystal may be unstable against one.", "The values with spin–orbit coupling rest on a further run, with no atom moved and the spins started along c. All the others leave it out.", "The hull is built from a list of measured and predicted phases of these elements, in the same method. Most of those were relaxed by a learned potential and then loosely by DFT, which in a few left the potential's cell as it was.", "In our tests the cohesive energies of 22 transition metals missed by 0.4 eV per atom on average, and a compound carries its elements' errors in proportion.", "The states at the Fermi level are averaged over about 0.1 eV.", "A label such as Pd1 counts that element's sites, in the structure's order.", "The formation energy is relative to hcp Mg, fcc Pd (ferromagnetic in r²SCAN, unlike the real metal; the moments lower that metal by about 10 meV per Pd atom) and fcc Pt."], "caution": "Some of these results are doubtful; see the notes after them.", "structure": {"cell": {"a": 5.494, "c": 3.997}, "sites": [["Mg", "1a", 0, 0, 0], ["Pd", "2f", 0, 0.5, 0], ["Pd", "4k", 0.2505, 0.2505, 0.5], ["Pt", "1c", 0.5, 0.5, 0]], "relaxed_in": "r²SCAN", "before_relaxation": {"source": "a calculated one from the Alexandria database", "space_group": "P4/mmm", "cell": {"a": 5.556, "c": 4.02}, "sites": [["Mg", "1a", 0, 0, 0], ["Pd", "2f", 0, 0.5, 0], ["Pd", "4k", 0.2504, 0.2504, 0.5], ["Pt", "1c", 0.5, 0.5, 0]]}}, "values": {"formation_energy_eV_per_atom": -0.25, "energy_above_hull_meV_per_atom": 41, "cohesive_energy_eV_per_atom": 4.25, "band_gap_eV": 0.0, "states_at_fermi_level_per_eV_per_atom": 1.29, "unenhanced_sommerfeld_coefficient_mJ_per_K2_per_mol_of_atoms": 3.04, "density_g_per_cm3": 11.81, "volume_Å3_per_atom": 15.08, "magnetic_order": "ferromagnetic", "kind_of_order_is_decided_in_this_method": false, "net_moment_μB_per_formula_unit": 1.2, "formation_energy_with_spin_orbit_eV_per_atom": -0.252, "band_gap_with_spin_orbit_eV": 0.0, "dimensions_of_bonding": 3, "is_polar": false, "nearest_neighbours_Å": {"Pd–Pd": 2.74, "Mg–Pd": 2.75, "Pd–Pt": 2.75}, "neighbours": {"Mg": "12 Pd (4 at 2.75 and 8 at 2.79 Å) [cuboctahedron]", "Pd1": "2 Mg at 2.75 Å, 2 Pt at 2.75 Å and 8 Pd at 2.79 Å [cuboctahedron]", "Pd2": "8 Pd (2 at 2.74, 2 at 2.75 and 4 at 2.79 Å), 2 Pt at 2.78 Å and 2 Mg at 2.79 Å [cuboctahedron]", "Pt": "12 Pd (4 at 2.75 and 8 at 2.78 Å) [cuboctahedron]"}, "shortest_distances_of_other_pairs_Å": {"Mg–Pt": 3.88, "Mg–Mg": 4.0, "Pt–Pt": 4.0}, "lowest_mixture_of_other_formulas": [{"formula": "MgPd7", "space_group": "Fm-3m", "share_of_atoms": 0.667, "formation_energy_eV_per_atom": -0.263, "structure_is_by_analogy": true}, {"formula": "MgPt3", "space_group": "Pm-3m", "share_of_atoms": 0.167, "formation_energy_eV_per_atom": -0.625, "structure_is_from": "the Materials Project"}, {"formula": "Pd", "share_of_atoms": 0.167}], "energy_above_that_mixture_meV_per_atom": 29}, "notes_on_the_results": {"notes": ["The crystal lies 41 meV per atom above another structure of this formula, one built by analogy with a form of LiPd₆Pt, in space group Fm-3m. That structure has a formation energy of −0.291 eV per atom and 15.0 Å³ per atom, and is listed with 8 atoms in its primitive cell. On its own mesh of k-points, that structure's gap is zero in r²SCAN.", "The magnetic order is undecided, since the lowest states are too close to rank with confidence. DFT often gives a metal weak moments that the real one lacks, so this one's may not be real.", "Its states at the Fermi level have no value with spin–orbit coupling, since the ground state and the further runs with it and without it don't all have the same net moment, which may or may not be the coupling's doing.", "The moments vanish in a run with spin–orbit coupling, so the magnetic order that is given may exist only without it."]}, "run_times": {"relaxation_and_ground_state": ["The learned potential PET-MAD, first guess at the structure, which DFT may not use (8 atoms): 11 s on 4 vCPUs (Intel Xeon).", "r²SCAN single point, 11 runs: from 11 s (8 atoms, 72 k-points, spin-polarised) to 2.3 min (16 atoms, 160 k-points, spin-polarised, light settings) on 4 vCPUs (Intel Xeon), summing to 9.5 min.", "r²SCAN single point, 3 runs (spin-polarised, light settings): from 17 s (16 atoms, 160 k-points) to 1.8 min (32 atoms, 128 k-points) on 16 vCPUs, summing to 2.7 min.", "r²SCAN relaxation (8 atoms, 300 k-points, spin-polarised, 4 steps): 18 s on 16 vCPUs (Intel Xeon).", "r²SCAN single point with band energies (8 atoms, 784 k-points, bands at 181 k-points, spin-polarised): 33 s on 16 vCPUs (AMD EPYC).", "r²SCAN single point with density of states (8 atoms, 250 k-points, 2,000-point k-mesh for the density of states, spin-polarised): 9 s on 16 vCPUs (AMD EPYC).", "r²SCAN+SOC single point with density of states, 2 runs (8 atoms, 250 k-points, 2,000-point k-mesh for the density of states): 38 to 69 s each on 16 vCPUs.", "r²SCAN+SOC single point with density of states (8 atoms, 250 k-points, 2,000-point k-mesh for the density of states): 3.6 min on 16 vCPUs (AMD EPYC).", "Together these used 3.1 vCPU-hours."]}}